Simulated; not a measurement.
{"formula": "Pt2CuAu", "space_group": "R-3m", "property": "optical response and colour of a metal", "method": {"name": "r²SCAN", "program": "dft", "known_error": "In our tests on 21 metals, its reflectance near 633 nm missed the measured one by 4 percentage points in the median, but by 19 to 28 in copper, TiN and AuAl₂, and in an earlier test by 38 in VN."}, "notes": ["The spectrum is that of independent particles, without local fields or spin–orbit coupling. The free electrons' damping isn't calculated, but taken as 0.1 eV. The transitions between bands are smeared by 0.1 eV, and their lifetimes, which would smooth peaks and dips, are left out.", "A reflectance is a flat surface's at normal incidence, and the colour is that of its mirror reflection in daylight. They and ε are means over polarisations. The film is free-standing and has that mean ε, and the sunlight is AM1.5G. The sphere is far smaller than the wavelength, and a value for a range is a mean over photon energy.", "r²SCAN puts the filled d bands of Cu and Au too high, so any transitions from them begin too low, in a true metal by some tenths of an eV.", "The lowest plasmon is taken as the first energy at which ε₁ rises through zero with an ε₂ under 2, or under 5 if that zero is sharp. The strongest peak of energy loss can lie far higher. Over 8 eV ε₁ often grazes zero, so the plasmon can be many eV wide, and another zero could have counted. Its energy hasn't been tested against measurement."], "structure": {"cell": {"a": 2.771, "c": 27.074}, "sites": [["Pt", "6c", 0, 0, 0.2569], ["Cu", "3a", 0, 0, 0], ["Au", "3b", 0, 0, 0.5]], "relaxed_in": "r²SCAN", "starting_structure": "a calculated one from the Alexandria database"}, "values": {"unscreened_plasma_energy_of_free_electrons_eV": 7.01, "least_unscreened_plasma_energy_over_polarisations_eV": 5.89, "polarisation_of_plasmon_and_onset": "across c", "lowest_plasmon_eV": 23.1, "interband_onset_eV": null, "reflectance_percent": {"450 nm": 60, "550 nm": 66, "633 nm": 69, "650 nm": 69}, "permittivity_at_633_nm": {"ε1": -13, "ε2": 20}, "interband_ε2": {"0.5 eV": 53, "0.75 eV": 50, "1 eV": 36, "1.25 eV": 26, "1.5 eV": 22, "2 eV": 19, "3 eV": 9.5, "5 eV": 4.9}, "plasmonic_quality_−ε1/ε2_at_633_nm": 0.66, "colour_CIELAB": {"L*": 85, "a*": 0, "b*": 5, "C*": 5}, "sunlight_absorbed_by_an_opaque_piece_percent": 29, "daylight_through_a_10_nm_film_percent": 24, "width_of_hyperbolic_range_eV": 0.0, "absorption_of_a_small_sphere_in_water_um2_per_um3": {"400 to 700 nm": 18, "700 to 1350 nm": 3.8}, "mean_interband_ε2_from_800_to_2500_nm": 37}, "ground_state": {"method": "r²SCAN", "program": "dft", "energy_above_hull_meV_per_atom": 33, "magnetic_order": "none"}, "notes_on_the_results": {"notes": ["The free electrons' plasma energy is 7.01 eV (7.5 across c and 5.9 along c). The plasmon is given for light polarised across c, where the crystal conducts best. That polarisation's ε₁ first rises through zero at 5.33 eV, but with an ε₂ of 4.8 that is too damped to count as a plasmon. With such a loss a zero counts only if its width is under a fifth of its energy, and this one's width is 4.63 eV. The lowest zero that is sharp, or has little loss, is the plasmon at 23.10 eV.", "For light polarised across c, the ε₂ of the transitions between bands is already over 1 at 0.3 eV, the lowest energy that is looked at, so no onset is given. A clear window, in which it stays under 1 just above the plasmon, is looked for only where the plasmon lies under 5 eV.", "At 633 nm, depending on the polarisation, it reflects 70% across c and 66% along c, a contrast of 5 points by the unrounded values.", "The absorption of a small sphere of it in water has no strong, clear peak between 0.5 and 5 eV, but rises to 83 μm² per μm³ by 5 eV. The sphere's plasmon needs ε₁ near −3.5 and a small ε₂.", "From 5.16 eV to 5.33 eV, ε₁ is negative for one polarisation and positive for another. But to count as hyperbolic it has to be larger in size than ε₂ in both, and no such range is 0.05 eV wide. Within that stretch it comes nearest at 5.24 eV, where ε is −0.19 + 4.8i across c and 0.17 + 4.8i along c."]}, "run_times": {"this_property": ["r²SCAN single point with independent-particle optics (4 atoms, 1,024 k-points, 69 bands, k·p interpolation between the k-points): 64 s on 4 vCPUs (AMD EPYC)."]}}